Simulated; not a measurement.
{"formula": "Ba2PdZn3Sn4", "space_group": "P-4m2", "property": "optical response and colour of a metal", "method": {"name": "r²SCAN", "program": "dft", "known_error": "In our tests on 21 metals, its reflectance near 633 nm missed the measured one by 4 percentage points in the median, but by 19 to 28 in copper, TiN and AuAl₂, and in an earlier test by 38 in VN."}, "notes": ["The spectrum is that of independent particles, without local fields or spin–orbit coupling. The free electrons' damping isn't calculated, but taken as 0.1 eV. The transitions between bands are smeared by 0.1 eV, and their lifetimes, which would smooth peaks and dips, are left out.", "A reflectance is a flat surface's at normal incidence, and the colour is that of its mirror reflection in daylight. They and ε are means over polarisations. The film is free-standing and has that mean ε, and the sunlight is AM1.5G. The sphere is far smaller than the wavelength, and a value for a range is a mean over photon energy. The dip is the lowest clear local minimum from 390 to 750 nm, and its place is only rough.", "The lowest plasmon is taken as the first energy at which ε₁ rises through zero with an ε₂ under 2, or under 5 if that zero is sharp. The strongest peak of energy loss can lie far higher. Over 8 eV ε₁ often grazes zero, so the plasmon can be many eV wide, and another zero could have counted. Its energy hasn't been tested against measurement."], "structure": {"cell": {"a": 4.755, "c": 11.207}, "sites": [["Ba", "2g", 0, 0.5, 0.2427], ["Pd", "1a", 0, 0, 0], ["Zn", "1b", 0.5, 0.5, 0], ["Zn", "2g", 0, 0.5, 0.6371], ["Sn", "1c", 0.5, 0.5, 0.5], ["Sn", "1d", 0, 0, 0.5], ["Sn", "2g", 0, 0.5, 0.8799]], "relaxed_in": "r²SCAN", "starting_structure": "a calculated one from the Alexandria database"}, "values": {"unscreened_plasma_energy_of_free_electrons_eV": 4.44, "least_unscreened_plasma_energy_over_polarisations_eV": 2.85, "polarisation_of_plasmon_and_onset": "across c", "lowest_plasmon_eV": 11.33, "interband_onset_eV": null, "reflectance_percent": {"450 nm": 53, "550 nm": 56, "633 nm": 51, "650 nm": 51}, "permittivity_at_633_nm": {"ε1": 1.5, "ε2": 18}, "dip_in_reflectance": {"wavelength_nm": 740, "reflectance_percent": 48}, "interband_ε2": {"0.5 eV": 63, "0.75 eV": 46, "1 eV": 30, "1.25 eV": 15, "1.5 eV": 12, "2 eV": 18, "3 eV": 13, "5 eV": 7.0}, "colour_CIELAB": {"L*": 79, "a*": -5, "b*": 1, "C*": 5}, "sunlight_absorbed_by_an_opaque_piece_percent": 40, "daylight_through_a_10_nm_film_percent": 23, "width_of_hyperbolic_range_eV": 0.0, "absorption_of_a_small_sphere_in_water_um2_per_um3": {"400 to 700 nm": 17, "700 to 1350 nm": 7.3}, "mean_interband_ε2_from_800_to_2500_nm": 31}, "ground_state": {"method": "r²SCAN", "program": "dft", "energy_above_hull_meV_per_atom": 51, "magnetic_order": "none"}, "notes_on_the_results": {"notes": ["The free electrons' plasma energy is 4.44 eV (5.0 across c and 2.9 along c). The plasmon is given for light polarised across c, where the crystal conducts best. That polarisation's ε₁ first rises through zero at 1.97 eV, but with an ε₂ of 18 that is too damped to count as a plasmon. The lowest zero that is sharp, or has little loss, is the plasmon at 11.33 eV.", "Up to 8 eV, the mean ε₂ of the transitions between bands has a local peak of 20 at 2.2 eV. For light polarised across c, the ε₂ of the transitions between bands is already over 1 at 0.3 eV, the lowest energy that is looked at, so no onset is given. A clear window, in which it stays under 1 just above the plasmon, is looked for only where the plasmon lies under 5 eV.", "At 633 nm, depending on the polarisation, it reflects 52% across c and 49% along c, a contrast of 3 points.", "The absorption of a small sphere of it in water has no strong, clear peak between 0.5 and 5 eV, but rises to 78 μm² per μm³ by 5 eV. The sphere's plasmon needs ε₁ near −3.5 and a small ε₂.", "From 2.12 eV to 2.83 eV, ε₁ is negative for one polarisation and positive for another, and that is the widest of several such stretches. But to count as hyperbolic it has to be larger in size than ε₂ in both, and no such range is 0.05 eV wide. Within that stretch it comes nearest at 2.20 eV, where ε is −2.8 + 22i across c and 2.1 + 18i along c."]}, "run_times": {"this_property": ["r²SCAN single point with independent-particle optics (10 atoms, 256 k-points, 128-point k-mesh for the optics, 152 bands, k·p interpolation between the k-points): 2.3 min on 4 vCPUs (AMD EPYC)."]}}